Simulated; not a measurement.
{"formula": "TlPuHF6", "space_group": "P1", "property": "effective masses", "method": {"name": "r²SCAN without spin–orbit coupling or phonons, as the bare bands' conductivity masses, averaged over each edge's carriers at 300 K", "program": "The DFT code and BoltzTraP2 26.3.1"}, "notes": ["A carrier's mass is the harmonic mean over directions.", "The distance to the next band is the least at one k-point, among the states within 0.1 eV of the edge.", "A density-of-states mass is that of one band with both spins which would hold as many carriers.", "The moments are held in their order, which a real crystal may have lost at 300 K. Another order, even of nearly the same energy, can halve or double a heavy mass.", "Values are capped at 50 mₑ. A heavier mass is only rough, and the interpolation's noise can make it far too light.", "In reality an actinide's 5f bands are much changed by spin–orbit coupling and by correlation, which are left out, so the figures for any edge that is made of them are only a rough guide.", "Coordinates of k are in the reciprocal axes of the conventional cell.", "The remaining notes are on the crystal's structure and ground state.", "A partly filled 5f shell has several states in r²SCAN, and a calculation can end in one that is up to 0.1 eV per atom above the lowest, with another gap and another ranking of the magnetic orders.", "r²SCAN puts the filled 5f levels of plutonium too high and the empty ones too low, so the real gap may be much wider than r²SCAN's, as it was by 1.5 to 2 eV in our tests of three dioxides.", "r²SCAN can choose the wrong magnetic order, or give one to a crystal that really has none."], "caution": "Some of these results are doubtful; see the notes after them.", "values": {"electron_mass_mₑ": "over 50", "electron_masses_by_direction_mₑ": {"at 3° from b": "over 50", "at 3° from the normal to the bc plane": "over 50", "normal to the ab plane": "over 50"}, "electron_density_of_states_mass_mₑ": 29, "effective_density_of_conduction_states_at_300_K_per_cm3": 3.9e+21, "conduction_bottom_at": "near k = (0.18, 0.01, 0.21)", "distance_to_the_next_conduction_band_of_its_spin_eV": 0.11, "distance_to_the_conduction_bottom_of_the_other_spin_eV": 0.92, "hole_mass_mₑ": 4.3, "hole_masses_by_direction_mₑ": {"at 9° from [011]": 1.9, "at 4° from a": 5.9, "at 17° from [01−1]": "over 50"}, "hole_density_of_states_mass_mₑ": 3.9, "effective_density_of_valence_states_at_300_K_per_cm3": 1.9e+20, "valence_top_at": "zone-boundary point k = (0.5, −0.5, 0.5)", "distance_to_the_next_valence_band_of_its_spin_eV": 0.14, "distance_to_the_valence_top_of_the_other_spin_eV": 0.74}, "structure": {"cell": {"a": 4.343, "b": 5.447, "c": 6.665, "alpha": 100.27, "beta": 85.09, "gamma": 104.21}, "sites": [["Tl", "1a", 0, 0, 0], ["Pu", "1a", 0.5552, 0.3971, 0.5414], ["H", "1a", -0.0186, 0.8971, 0.481], ["F", "1a", 0.0878, 0.4406, 0.4448], ["F", "1a", 0.2113, 1.0115, 0.569], ["F", "1a", 0.4814, 0.6641, 0.8025], ["F", "1a", 0.5611, 0.1941, 0.2358], ["F", "1a", 0.7629, 0.7864, 0.4084], ["F", "1a", 0.7675, 0.2723, 0.7702]], "relaxed_in": "r²SCAN", "starting_structure": "a calculated one from the Alexandria database"}, "ground_state": {"method": "r²SCAN", "program": "dft", "energy_above_hull_meV_per_atom": 84, "magnetic_order": "ferromagnetic", "kind_of_order_is_decided_in_this_method": false}, "notes_on_the_results": {"notes": ["Electrons, whose edge lies at a point near k = (0.18, 0.01, 0.21): 91 mₑ at 3° from b, 520 at 3° from the normal to the bc plane and 4800 normal to the ab plane, with a harmonic mean of 230. Their density-of-states mass, that of one band with both spins which would hold as many carriers as all their valleys do, is 28.7 mₑ. At the edge's own wavevector, the next band of its spin lies 0.20 eV higher. Among the states within 0.1 eV of the edge, that vertical distance falls to about 0.11 eV. The other spin's edge lies about 0.92 eV higher.", "Holes, whose edge lies at the zone-boundary point k = (0.5, −0.5, 0.5): 1.94 mₑ at 9° from [011], 5.87 at 4° from a and 69 at 17° from [01−1], with a harmonic mean of 4.28. Their density-of-states mass, that of one band with both spins which would hold as many carriers as all their valleys do, is 3.91 mₑ. At the edge's own wavevector, the next band of its spin lies 0.27 eV lower. Among the states within 0.1 eV of the edge, that vertical distance falls to about 0.14 eV. The other spin's edge lies about 0.74 eV lower.", "HSE06 puts the conduction bottom at zone-boundary point k = (0.5, 0, 0.5), so the electrons' masses may differ from these.", "The gap of these bands, 1.51 eV, is well under HSE06's, 3.06, so their edges may be other states than the real ones, or have other shapes.", "The remaining notes are on the crystal's structure and ground state.", "The crystal's relaxation moved far from the starting structure.", "The ground state's moments on plutonium are the spins alone, without the orbital moments that spin–orbit coupling brings. The real moments on plutonium, and their order, may be quite different, or they may vanish.", "The magnetic order is undecided, since the lowest states are too close to rank with confidence."], "on_the_method": {"known_error": "We have no test on magnets or on bands as narrow as its electrons' and holes', whose masses depend strongly on the functional, and whose real carriers often hop as small polarons."}}, "run_times": {"this_property": ["r²SCAN single point with band energies, 5 runs (9 atoms, 288 k-points, spin-polarised): from 5.1 min (bands at 202 k-points) to 8.2 min (bands at 320 k-points) on 16 vCPUs (Intel Xeon), summing to 36 min.", "BoltzTraP2, band interpolation and Boltzmann transport (9 atoms, 5 bands, 469 irreducible k-points): 8 s on 4 vCPUs (AMD EPYC).", "Together these used 9.5 vCPU-hours."]}}